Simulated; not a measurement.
{"formula": "Ca2Pt2In3Sn", "space_group": "Cm", "property": "plasma frequency and Fermi velocity", "method": {"name": "r²SCAN", "program": "The DFT code and BoltzTraP2 26.3.1", "known_error": "In our tests on 28 metals, its plasma frequencies missed the measured ones by 13% in the median and were mostly too high, most of all in the magnets Fe and FeSn, at 1.7 and 2.6 times the measured."}, "notes": ["BoltzTraP2 interpolated the bands from 2360 irreducible k-points. The sums over the Fermi surface are at 300 K, without spin–orbit coupling. The plasma frequency is Drude's, unscreened. All electrons are taken to have one mean free path λ, which isn't calculated. Correlations that make electrons heavier are left out."], "structure": {"cell": {"a": 10.645, "b": 4.44, "c": 7.666, "beta": 90.36}, "sites": [["Ca", "2a", 0, 0, 0], ["Ca", "2a", 0.1383, 0, 0.5001], ["Pt", "2a", 0.2817, 0, 0.9941], ["Pt", "2a", 0.8557, 0, 0.5029], ["In", "2a", 0.4246, 0, 0.2983], ["In", "2a", 0.4296, 0, 0.6973], ["In", "2a", 0.7123, 0, 0.2], ["Sn", "2a", 0.713, 0, 0.8001]], "relaxed_in": "r²SCAN", "starting_structure": "a calculated one from the Open Quantum Materials Database"}, "values": {"plasma_frequency_eV": 4.6, "rms_fermi_velocity_1e5_m_per_s": 7.51, "resistivity_times_mean_free_path_1e-16_ohm_m2": 18.4, "lowest_plasma_frequency_eV": 4.14, "highest_plasma_frequency_eV": 4.98, "resistivity_times_mean_free_path_along_best_axis_1e-16_ohm_m2": 15.8, "resistivity_times_mean_free_path_along_worst_axis_1e-16_ohm_m2": 21.0}, "ground_state": {"method": "r²SCAN", "program": "dft", "energy_above_hull_meV_per_atom": 0, "magnetic_order": "none"}, "notes_on_the_results": {"notes": ["The plasma frequency is 4.98 eV along b, 4.62 at 13° from the normal to the ab plane and 4.14 at 13° from a, with a root mean square of 4.60. On their own k-mesh, these sums have 0.32 states per eV and atom at the Fermi level.", "The resistivity times λ is 15.8 × 10⁻¹⁶ Ω m² along b, 19.1 at 22° from the normal to the ab plane and 21.0 at 14° from [10−1], with a harmonic mean of 18.4."]}, "run_times": {"this_property": ["r²SCAN single point with band energies, 8 runs (8 atoms, 240 k-points): from 14 s (bands at 124 k-points) to 46 s (bands at 1,180 k-points) on 16 vCPUs (AMD EPYC), summing to 4.0 min.", "BoltzTraP2, band interpolation and Boltzmann transport, 4 runs (8 atoms, 5 bands): from 7 s (124 irreducible k-points) to 26 s (2,360 irreducible k-points) on 4 vCPUs (AMD EPYC), summing to 53 s.", "Together these used 67 vCPU-minutes."]}}